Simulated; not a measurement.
{"formula": "La6Ag5In", "space_group": "Cmmm", "property": "plasma frequency and Fermi velocity", "method": {"name": "r²SCAN", "program": "The DFT code and BoltzTraP2 26.3.1", "known_error": "In our tests on 28 metals, its plasma frequencies missed the measured ones by 13% in the median and were mostly too high, most of all in the magnets Fe and FeSn, at 1.7 and 2.6 times the measured."}, "notes": ["BoltzTraP2 interpolated the bands from 1881 irreducible k-points. The sums over the Fermi surface are at 300 K, without spin–orbit coupling. The plasma frequency is Drude's, unscreened. All electrons are taken to have one mean free path λ, which isn't calculated. Correlations that make electrons heavier are left out."], "values": {"plasma_frequency_eV": 3.19, "rms_fermi_velocity_1e5_m_per_s": 3.82, "resistivity_times_mean_free_path_1e-16_ohm_m2": 20.1, "lowest_plasma_frequency_eV": 3.13, "highest_plasma_frequency_eV": 3.22, "resistivity_times_mean_free_path_along_best_axis_1e-16_ohm_m2": 19.8, "resistivity_times_mean_free_path_along_worst_axis_1e-16_ohm_m2": 20.4}, "structure": {"cell": {"a": 5.375, "b": 16.231, "c": 7.789}, "sites": [["La", "4k", 0, 0, 0.2385], ["La", "8n", 0, 0.3289, 0.2501], ["Ag", "2b", 0.5, 0, 0], ["Ag", "4i", 0, 0.1664, 0], ["Ag", "4j", 0, 0.156, 0.5], ["In", "2c", 0.5, 0, 0.5]], "relaxed_in": "r²SCAN", "starting_structure": "a calculated one from the Alexandria database"}, "ground_state": {"method": "r²SCAN", "program": "dft", "energy_above_hull_meV_per_atom": 13, "magnetic_order": "none"}, "notes_on_the_results": {"notes": ["The plasma frequency is 3.22 eV along b, 3.22 along a and 3.13 along c, with a root mean square of 3.19. On their own k-mesh, these sums have 0.75 states per eV and atom at the Fermi level.", "The resistivity times λ is 19.8 × 10⁻¹⁶ Ω m² along b, 20.2 along a and 20.4 along c, with a harmonic mean of 20.1."]}, "run_times": {"this_property": ["r²SCAN single point with band energies, 10 runs (12 atoms, 144 k-points): from 14 s (bands at 50 k-points) to 67 s (bands at 941 k-points) on 16 vCPUs (AMD EPYC), summing to 6.8 min.", "BoltzTraP2, band interpolation and Boltzmann transport, 5 runs (12 atoms, 9 bands): from 4 s (50 irreducible k-points) to 29 s (1,881 irreducible k-points) on 4 vCPUs (AMD EPYC), summing to 49 s.", "Together these used 1.9 vCPU-hours."]}}